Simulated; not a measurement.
{"formula": "LiHgInBr4", "space_group": "C2/m", "property": "Bader charges", "method": {"name": "r²SCAN+rVV10, with Bader's analysis of the density", "program": "our DFT code", "known_error": "In our tests on over 100 crystals, our DFT code's and VASP's mean charges of an element differed by 0.01 e in the median, and by about 0.3 e at most, in perchlorates, where our DFT code's match a calculation with all the electrons."}, "notes": ["A Bader charge is not an oxidation state: in a salt it's usually smaller, and in an alloy it also counts how the atoms share the space.", "Our own script averages the atoms' charges, and gives any maximum of the density on a bond between two like atoms of a non-metal or metalloid to those atoms.", "The values leave out spin–orbit coupling.", "The remaining notes are on the crystal's structure and ground state.", "The gap of a halide in r²SCAN+rVV10 is typically 25 to 35% too narrow, by our tests."], "caution": "The crystal's structure or ground state is in some doubt; see the notes after the results.", "structure": {"cell": {"a": 12.661, "b": 7.752, "c": 10.066, "beta": 110.48}, "sites": [["Li", "4i", 0.2434, 0, 0.2182], ["Hg", "4i", 0.431, 0, 0.7094], ["In", "4i", 0.1519, 0, 0.7678], ["Br", "4i", 0.0354, 0, 0.1959], ["Br", "4i", 0.3107, 0, 0.007], ["Br", "8j", 0.1588, 0.2579, 0.618]], "relaxed_in": "r²SCAN+rVV10", "starting_structure": "a calculated one from the Alexandria database"}, "values": {"mean_charges_e": {"Li": 0.9, "Hg": 0.02, "In": 1.46, "Br": -0.6}, "mean_basin_volumes_Å3": {"Li": 4.0, "Hg": 40.9, "In": 18.5, "Br": 41.1}}, "ground_state": {"method": "r²SCAN+rVV10", "program": "our DFT code", "energy_above_hull_meV_per_atom": 125, "magnetic_order": "none"}, "notes_on_the_results": {"notes": ["The remaining notes are on the crystal's structure and ground state.", "The crystal's strongest bonds, judged by their lengths, formed layers before its relaxation, and now form a three-dimensional network."]}, "run_times": {"this_property": ["Our DFT code, r²SCAN+rVV10 single point with Bader charges (14 atoms, 96 k-points): 20 s on 16 vCPUs (Intel Xeon)."]}}